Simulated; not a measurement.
{"material": "amorphous Zr₀.₆Si₀.₄O₂ on 4H-SiC", "family": "amorphous insulators on GaN and silicon carbide", "design": {"channel": "4H-SiC", "host": "Zr", "guest": "Si", "share": 0.4, "nitrogen": 0}, "what": "one periodic stack of amorphous Zr₀.₆Si₀.₄O₂ and 4H-SiC(0001), with two interfaces", "formula": "Zr20C120H24O78Si133", "method": "Quenched from the melt with the learned potential PET-MAD, and partly relaxed in r²SCAN with the channel's inner planes held. The barriers use this stack's line-up, HSE06 edges for the channel, and dielectric-dependent PBE0 edges for the vibrating glass. The channel is two mirrored halves, whose backs are capped with hydrogen and face each other across a gap.", "check_against_measurements": {"summary": "Barriers for holes were compared with 18 photoemission values from three groups, mostly of simple oxides on GaN. A change of insulator within one group's values was 0.63 eV off, against 1.03 eV for predicting no change, but among the metal oxides alone it was hardly better than predicting no change. Barriers for electrons failed the same check (1.6 eV off, no better than no change), and oxynitrides, the interface's own dipole and the other properties are unchecked.", "properties": {"barrier for holes": {"bar": "missed, with an error in a change of 0.63 eV, where 0.5 was allowed and predicting no change gives 1.03", "least_change_taken_as_resolved": "0.65 eV"}}, "failed": {"barrier for electrons": "an error in a change of 1.63 eV, against a bar of 0.50 and 1.60 for predicting no change"}}, "known_limit": "Against 12 measured cases on GaN and SiC, ten of this method's conduction edges were within about 0.8 eV, as often high as low. MgO's was about 3 eV too low, and that of an oxide of Al and Ti 1.5 eV too high. So a change in the barrier for electrons between insulators was no better than predicting none.", "caveats": ["By our own rule, a cell is partly crystallised if its cations' strongest Bragg peak is over half a perfect crystal's. Glassy ones have 0.15 to 0.4 of it, and some lie between.", "The hybrid's gaps of these glasses can miss those of real films by about 2 eV either way. Silica's is 9.9 eV against a measured 8.9 (Afanas'ev and Stesmans, 2000), and MgO's barriers on GaN are 2.3 eV for holes and 0.1 for electrons, against a measured 1.2 and 2.8 (Supardan and colleagues, 2019)."], "quench_ps": 13.8, "partly_crystallised": false, "strongest_bragg_peak_of_the_cations": 0.188, "barriers_ev": {"electrons": 0.994, "holes": 2.593}, "r2scan_gap_at_one_k_point_ev": 1.924, "largest_force_left_ev_angstrom": 0.259, "structure_from_learned_potential": {"lattice_angstrom": [[9.228, 5.328, 0.0], [-9.228, 5.328, 0.0], [0.0, 0.0, 45.47]], "sites_fractional": [["Si", 0.0027, 0.506, 0.6028], ["Si", 0.1655, 0.8344, 0.6039], ["Si", 0.9992, 0.0028, 0.6032], ["Si", 0.1655, 0.3331, 0.6027], ["Si", 0.3327, 0.6717, 0.6037], ["Si", 0.3327, 0.1684, 0.6025], ["Si", 0.5036, 0.5015, 0.6037], ["Si", 0.6649, 0.8353, 0.6038], ["Si", 0.4999, 0.0008, 0.6043], ["Si", 0.6688, 0.3361, 0.6025], ["Si", 0.8353, 0.6698, 0.602], ["Si", 0.8318, 0.1682, 0.6034], ["C", 0.1676, 0.6694, 0.5888], ["C", 0.333, 0.0008, 0.5898], ["C", 0.166, 0.1685, 0.5884], ["C", 0.3351, 0.5025, 0.5911], ["C", 0.4991, 0.8346, 0.5889], ["C", 0.5013, 0.3353, 0.5889], ["C", 0.6671, 0.6689, 0.5892], ["C", 0.8319, 0.0017, 0.5896], ["C", 0.666, 0.1683, 0.5897], ["C", 0.8355, 0.5026, 0.5885], ["C", 0.0004, 0.8361, 0.5893], ["C", 1.0, 0.3362, 0.5893], ["Si", 0.167, 0.6673, 0.5475], ["Si", 0.3332, 0.9998, 0.548], ["Si", 0.1663, 0.1668, 0.5473], ["Si", 0.3341, 0.5007, 0.5481], ["Si", 0.4996, 0.8335, 0.5477], ["Si", 0.5002, 0.3338, 0.5475], ["Si", 0.6665, 0.667, 0.5476], ["Si", 0.8328, 0.0002, 0.5478], ["Si", 0.6663, 0.1667, 0.5478], ["Si", 0.8339, 0.5003, 0.5472], ["Si", 0.0001, 0.8339, 0.5476], ["Si", 0.9998, 0.3337, 0.5476], ["C", 0.1667, 0.5, 0.5336], ["C", 0.3333, 0.8333, 0.5336], ["C", 0.1667, 1.0, 0.5336], ["C", 0.3333, 0.3333, 0.5336], ["C", 0.5, 0.6667, 0.5336], ["C", 0.5, 0.1667, 0.5336], ["C", 0.6667, 0.5, 0.5336], ["C", 0.8333, 0.8333, 0.5336], ["C", 0.6667, 1.0, 0.5336], ["C", 0.8333, 0.3333, 0.5336], ["C", 0.0, 0.6667, 0.5336], ["C", 0.0, 0.1667, 0.5336], ["Si", 0.1667, 0.5, 0.4919], ["Si", 0.3333, 0.8333, 0.4919], ["Si", 0.1667, 1.0, 0.4919], ["Si", 0.3333, 0.3333, 0.4919], ["Si", 0.5, 0.6667, 0.4919], ["Si", 0.5, 0.1667, 0.4919], ["Si", 0.6667, 0.5, 0.4919], ["Si", 0.8333, 0.8333, 0.4919], ["Si", 0.6667, 1.0, 0.4919], ["Si", 0.8333, 0.3333, 0.4919], ["Si", 0.0, 0.6667, 0.4919], ["Si", 0.0, 0.1667, 0.4919], ["C", 0.1667, 0.6667, 0.4781], ["C", 0.3333, 0.0, 0.4781], ["C", 0.1667, 0.1667, 0.4781], ["C", 0.3333, 0.5, 0.4781], ["C", 0.5, 0.8333, 0.4781], ["C", 0.5, 0.3333, 0.4781], ["C", 0.6667, 0.6667, 0.4781], ["C", 0.8333, 0.0, 0.4781], ["C", 0.6667, 0.1667, 0.4781], ["C", 0.8333, 0.5, 0.4781], ["C", 0.0, 0.8333, 0.4781], ["C", 0.0, 0.3333, 0.4781], ["Si", 0.1667, 0.6667, 0.4366], ["Si", 0.3333, 0.0, 0.4366], ["Si", 0.1667, 0.1667, 0.4366], ["Si", 0.3333, 0.5, 0.4366], ["Si", 0.5, 0.8333, 0.4366], ["Si", 0.5, 0.3333, 0.4366], ["Si", 0.6667, 0.6667, 0.4366], ["Si", 0.8333, 0.0, 0.4366], ["Si", 0.6667, 0.1667, 0.4366], ["Si", 0.8333, 0.5, 0.4366], ["Si", 0.0, 0.8333, 0.4366], ["Si", 0.0, 0.3333, 0.4366], ["C", 1.0, 0.5, 0.4228], ["C", 0.1667, 0.8333, 0.4228], ["C", 0.0, 0.0, 0.4228], ["C", 0.1667, 0.3333, 0.4228], ["C", 0.3333, 0.6667, 0.4228], ["C", 0.3333, 0.1667, 0.4228], ["C", 0.5, 0.5, 0.4228], ["C", 0.6667, 0.8333, 0.4228], ["C", 0.5, 1.0, 0.4228], ["C", 0.6667, 0.3333, 0.4228], ["C", 0.8333, 0.6667, 0.4228], ["C", 0.8333, 0.1667, 0.4228], ["Si", 1.0, 0.5, 0.3812], ["Si", 0.1667, 0.8333, 0.3812], ["Si", 0.0, 0.0, 0.3812], ["Si", 0.1667, 0.3333, 0.3812], ["Si", 0.3333, 0.6667, 0.3812], ["Si", 0.3333, 0.1667, 0.3812], ["Si", 0.5, 0.5, 0.3812], ["Si", 0.6667, 0.8333, 0.3812], ["Si", 0.5, 1.0, 0.3812], ["Si", 0.6667, 0.3333, 0.3812], ["Si", 0.8333, 0.6667, 0.3812], ["Si", 0.8333, 0.1667, 0.3812], ["C", 0.1667, 0.6667, 0.3673], ["C", 0.3333, 0.0, 0.3673], ["C", 0.1667, 0.1667, 0.3673], ["C", 0.3333, 0.5, 0.3673], ["C", 0.5, 0.8333, 0.3673], ["C", 0.5, 0.3333, 0.3673], ["C", 0.6667, 0.6667, 0.3673], ["C", 0.8333, 0.0, 0.3673], ["C", 0.6667, 0.1667, 0.3673], ["C", 0.8333, 0.5, 0.3673], ["C", 0.0, 0.8333, 0.3673], ["C", 0.0, 0.3333, 0.3673], ["H", 0.1667, 0.6667, 0.3438], ["H", 0.3333, 0.0, 0.3438], ["H", 0.1667, 0.1667, 0.3438], ["H", 0.3333, 0.5, 0.3438], ["H", 0.5, 0.8333, 0.3438], ["H", 0.5, 0.3333, 0.3438], ["H", 0.6667, 0.6667, 0.3438], ["H", 0.8333, 0.0, 0.3438], ["H", 0.6667, 0.1667, 0.3438], ["H", 0.8333, 0.5, 0.3438], ["H", 0.0, 0.8333, 0.3438], ["H", 0.0, 0.3333, 0.3438], ["Si", 0.9989, 0.4996, 0.9993], ["Si", 0.1671, 0.8375, 0.0005], ["Si", 0.0004, 0.0104, 0.9991], ["Si", 0.166, 0.3352, 0.0028], ["Si", 0.3314, 0.6672, 0.9991], ["Si", 0.3346, 0.1671, 0.9999], ["Si", 0.5025, 0.5046, 0.001], ["Si", 0.6673, 0.8381, 0.0007], ["Si", 0.497, 0.9987, 0.9999], ["Si", 0.6672, 0.3421, 0.9992], ["Si", 0.835, 0.6721, 0.0015], ["Si", 0.8282, 0.1722, 0.0009], ["C", 0.1648, 0.668, 0.0131], ["C", 0.3333, 0.001, 0.0143], ["C", 0.1685, 0.1683, 0.014], ["C", 0.3355, 0.5036, 0.0141], ["C", 0.4982, 0.8337, 0.0137], ["C", 0.5, 0.3363, 0.0135], ["C", 0.6684, 0.6712, 0.0144], ["C", 0.8336, 0.0062, 0.0137], ["C", 0.6609, 0.171, 0.0135], ["C", 0.8343, 0.5039, 0.0137], ["C", 0.9999, 0.8403, 0.013], ["C", 0.9976, 0.335, 0.0148], ["Si", 0.1664, 0.6667, 0.055], ["Si", 0.3336, 0.0001, 0.0555], ["Si", 0.1668, 0.1662, 0.0555], ["Si", 0.3342, 0.5011, 0.0556], ["Si", 0.4993, 0.8332, 0.0553], ["Si", 0.5001, 0.3335, 0.0553], ["Si", 0.6669, 0.6674, 0.0558], ["Si", 0.8338, 0.0013, 0.0553], ["Si", 0.6652, 0.1677, 0.0552], ["Si", 0.8335, 0.5002, 0.0554], ["Si", 0.9999, 0.8348, 0.0552], ["Si", 0.9993, 0.3337, 0.0558], ["C", 0.1667, 0.5, 0.0691], ["C", 0.3333, 0.8333, 0.0691], ["C", 0.1667, 1.0, 0.0691], ["C", 0.3333, 0.3333, 0.0691], ["C", 0.5, 0.6667, 0.0691], ["C", 0.5, 0.1667, 0.0691], ["C", 0.6667, 0.5, 0.0691], ["C", 0.8333, 0.8333, 0.0691], ["C", 0.6667, 1.0, 0.0691], ["C", 0.8333, 0.3333, 0.0691], ["C", 0.0, 0.6667, 0.0691], ["C", 0.0, 0.1667, 0.0691], ["Si", 0.1667, 0.5, 0.1107], ["Si", 0.3333, 0.8333, 0.1107], ["Si", 0.1667, 1.0, 0.1107], ["Si", 0.3333, 0.3333, 0.1107], ["Si", 0.5, 0.6667, 0.1107], ["Si", 0.5, 0.1667, 0.1107], ["Si", 0.6667, 0.5, 0.1107], ["Si", 0.8333, 0.8333, 0.1107], ["Si", 0.6667, 1.0, 0.1107], ["Si", 0.8333, 0.3333, 0.1107], ["Si", 0.0, 0.6667, 0.1107], ["Si", 0.0, 0.1667, 0.1107], ["C", 0.1667, 0.6667, 0.1246], ["C", 0.3333, 0.0, 0.1246], ["C", 0.1667, 0.1667, 0.1246], ["C", 0.3333, 0.5, 0.1246], ["C", 0.5, 0.8333, 0.1246], ["C", 0.5, 0.3333, 0.1246], ["C", 0.6667, 0.6667, 0.1246], ["C", 0.8333, 0.0, 0.1246], ["C", 0.6667, 0.1667, 0.1246], ["C", 0.8333, 0.5, 0.1246], ["C", 0.0, 0.8333, 0.1246], ["C", 0.0, 0.3333, 0.1246], ["Si", 0.1667, 0.6667, 0.1661], ["Si", 0.3333, 0.0, 0.1661], ["Si", 0.1667, 0.1667, 0.1661], ["Si", 0.3333, 0.5, 0.1661], ["Si", 0.5, 0.8333, 0.1661], ["Si", 0.5, 0.3333, 0.1661], ["Si", 0.6667, 0.6667, 0.1661], ["Si", 0.8333, 0.0, 0.1661], ["Si", 0.6667, 0.1667, 0.1661], ["Si", 0.8333, 0.5, 0.1661], ["Si", 0.0, 0.8333, 0.1661], ["Si", 0.0, 0.3333, 0.1661], ["C", 1.0, 0.5, 0.1798], ["C", 0.1667, 0.8333, 0.1798], ["C", 0.0, 0.0, 0.1798], ["C", 0.1667, 0.3333, 0.1798], ["C", 0.3333, 0.6667, 0.1798], ["C", 0.3333, 0.1667, 0.1798], ["C", 0.5, 0.5, 0.1798], ["C", 0.6667, 0.8333, 0.1798], ["C", 0.5, 1.0, 0.1798], ["C", 0.6667, 0.3333, 0.1798], ["C", 0.8333, 0.6667, 0.1798], ["C", 0.8333, 0.1667, 0.1798], ["Si", 1.0, 0.5, 0.2215], ["Si", 0.1667, 0.8333, 0.2215], ["Si", 0.0, 0.0, 0.2215], ["Si", 0.1667, 0.3333, 0.2215], ["Si", 0.3333, 0.6667, 0.2215], ["Si", 0.3333, 0.1667, 0.2215], ["Si", 0.5, 0.5, 0.2215], ["Si", 0.6667, 0.8333, 0.2215], ["Si", 0.5, 1.0, 0.2215], ["Si", 0.6667, 0.3333, 0.2215], ["Si", 0.8333, 0.6667, 0.2215], ["Si", 0.8333, 0.1667, 0.2215], ["C", 0.1667, 0.6667, 0.2354], ["C", 0.3333, 0.0, 0.2354], ["C", 0.1667, 0.1667, 0.2354], ["C", 0.3333, 0.5, 0.2354], ["C", 0.5, 0.8333, 0.2354], ["C", 0.5, 0.3333, 0.2354], ["C", 0.6667, 0.6667, 0.2354], ["C", 0.8333, 0.0, 0.2354], ["C", 0.6667, 0.1667, 0.2354], ["C", 0.8333, 0.5, 0.2354], ["C", 0.0, 0.8333, 0.2354], ["C", 0.0, 0.3333, 0.2354], ["H", 0.1667, 0.6667, 0.2589], ["H", 0.3333, 0.0, 0.2589], ["H", 0.1667, 0.1667, 0.2589], ["H", 0.3333, 0.5, 0.2589], ["H", 0.5, 0.8333, 0.2589], ["H", 0.5, 0.3333, 0.2589], ["H", 0.6667, 0.6667, 0.2589], ["H", 0.8333, 0.0, 0.2589], ["H", 0.6667, 0.1667, 0.2589], ["H", 0.8333, 0.5, 0.2589], ["H", 0.0, 0.8333, 0.2589], ["H", 0.0, 0.3333, 0.2589], ["O", 0.1609, 0.3342, 0.9676], ["O", 0.1673, 0.1183, 0.8619], ["O", 0.6787, 0.3607, 0.6387], ["O", 0.1528, 0.8182, 0.6393], ["Zr", 0.8612, 0.3302, 0.9308], ["O", 0.5307, 0.5004, 0.6405], ["O", 0.4403, 0.5944, 0.7944], ["O", 0.1636, 0.5978, 0.8099], ["Zr", 0.3885, 0.0588, 0.9318], ["Zr", 0.1506, 0.7144, 0.6761], ["Zr", 0.5262, 0.4953, 0.8231], ["O", 0.3724, 0.4965, 0.9084], ["O", 0.5342, 0.8692, 0.7658], ["Si", 0.3503, 0.9887, 0.828], ["Zr", 0.3199, 0.7348, 0.7796], ["O", 0.3271, 0.3266, 0.7874], ["O", 0.822, 0.9521, 0.7718], ["O", 0.4705, 0.4846, 0.7416], ["Zr", 0.2993, 0.2854, 0.8855], ["O", 0.0475, 0.4199, 0.9114], ["O", 0.1554, 0.3264, 0.6393], ["O", 0.6712, 0.8485, 0.9652], ["O", 0.8866, 0.0394, 0.8382], ["O", 0.964, 0.5421, 0.8492], ["Si", 0.7832, 0.4855, 0.7735], ["O", 0.9246, 0.7716, 0.8585], ["O", 0.598, 0.1145, 0.9159], ["O", 0.5301, 0.5137, 0.9648], ["O", 0.9693, 0.9373, 0.9114], ["O", 0.4914, 0.9861, 0.9635], ["O", 0.1495, 0.225, 0.9182], ["O", 0.7522, 0.1779, 0.8576], ["Zr", 0.4554, 0.6506, 0.8772], ["O", 0.0132, 0.5134, 0.6396], ["O", 0.0174, 0.9063, 0.7437], ["O", 0.5757, 0.1581, 0.7084], ["O", 0.8386, 0.1838, 0.6393], ["O", 0.3185, 0.6499, 0.9634], ["O", 0.4326, 0.2247, 0.9032], ["Zr", 0.0687, 0.3532, 0.726], ["O", 0.0749, 0.2415, 0.6921], ["O", 0.8725, 0.3156, 0.7078], ["Si", 0.3676, 0.4757, 0.7679], ["Si", 0.2807, 0.1554, 0.7832], ["O", 0.1758, 0.9893, 0.6895], ["O", 0.2211, 0.9016, 0.9085], ["O", 0.9796, 0.3145, 0.8248], ["Zr", 0.4931, 0.8261, 0.6651], ["O", 0.5053, 0.9928, 0.6396], ["O", 0.7169, 0.3637, 0.7478], ["O", 0.1788, 0.8862, 0.8373], ["Zr", 0.2162, 0.4759, 0.9362], ["O", 0.9895, 0.4831, 0.9634], ["O", 0.289, 0.6861, 0.8731], ["Si", 0.7211, 0.2406, 0.7271], ["O", 0.0035, 0.0241, 0.9626], ["O", 0.6511, 0.8316, 0.6394], ["O", 0.36, 0.2679, 0.695], ["Zr", 0.0203, 0.9648, 0.8388], ["O", 0.3288, 0.6827, 0.6403], ["Si", 0.8348, 0.1546, 0.8302], ["Zr", 0.1297, 0.7268, 0.8682], ["O", 0.3889, 0.8854, 0.81], ["O", 0.1812, 0.7788, 0.7579], ["O", 0.9794, 0.6534, 0.9029], ["O", 0.484, 0.6677, 0.6916], ["O", 0.6604, 0.4897, 0.7936], ["O", 0.8811, 0.4446, 0.7943], ["Zr", 0.0271, 0.8093, 0.9309], ["O", 0.3446, 0.1574, 0.9642], ["O", 0.3636, 0.1281, 0.8101], ["O", 0.8657, 0.1111, 0.9201], ["O", 0.8274, 0.665, 0.964], ["O", 0.326, 0.1751, 0.6379], ["Zr", 0.361, 0.0848, 0.7102], ["O", 0.6876, 0.5774, 0.9151], ["O", 0.89, 0.6451, 0.7609], ["O", 0.7464, 0.1297, 0.7476], ["Si", 0.6955, 0.0011, 0.7718], ["O", 0.0519, 0.1814, 0.7495], ["Zr", 0.9952, 0.3412, 0.6627], ["O", 0.6799, 0.3804, 0.9617], ["Si", 0.6845, 0.5066, 0.6515], ["O", 0.2343, 0.4963, 0.7555], ["O", 0.8226, 0.6507, 0.6382], ["O", 0.3602, 0.4349, 0.8531], ["Si", 0.6732, 0.5277, 0.9486], ["O", 0.1659, 0.8488, 0.9648], ["Si", 0.0315, 0.7591, 0.7423], ["Zr", 0.6536, 0.967, 0.9334], ["O", 0.0062, 0.0117, 0.6388], ["O", 0.7196, 0.0859, 0.8033], ["Si", 0.9892, 0.0196, 0.7616], ["O", 0.8036, 0.1786, 0.9658], ["O", 0.6157, 0.3974, 0.8536], ["O", 0.1301, 0.5128, 0.6934], ["O", 0.5684, 0.8169, 0.9037], ["Si", 0.9992, 0.0835, 0.9281], ["Zr", 0.7808, 0.5731, 0.8755], ["Zr", 0.4897, 0.4914, 0.6983], ["O", 0.7669, 0.3902, 0.9], ["Si", 0.0018, 0.4762, 0.819], ["O", 0.1009, 0.0501, 0.7921], ["Zr", 0.1674, 0.1397, 0.6658], ["Zr", 0.6094, 0.2195, 0.8746], ["O", 0.4384, 0.0445, 0.8579], ["O", 0.6783, 0.5129, 0.6867], ["O", 0.6266, 0.6516, 0.8533], ["O", 0.3204, 0.116, 0.7522], ["O", 0.345, 0.8596, 0.6921], ["O", 0.0252, 0.7057, 0.7091]]}, "structure_after_r2scan": {"lattice_angstrom": [[9.228, 5.328, 0.0], [-9.228, 5.328, 0.0], [0.0, 0.0, 45.47]], "sites_fractional": [["Si", 0.0029, 0.5011, 0.6024], ["Si", 0.165, 0.8301, 0.6031], ["Si", 0.9989, 0.9986, 0.6023], ["Si", 0.1663, 0.3293, 0.602], ["Si", 0.3328, 0.668, 0.6034], ["Si", 0.3334, 0.1648, 0.6017], ["Si", 0.5035, 0.4981, 0.6031], ["Si", 0.665, 0.8315, 0.6032], ["Si", 0.4993, 0.9964, 0.6041], ["Si", 0.6683, 0.3327, 0.6019], ["Si", 0.8347, 0.6661, 0.6016], ["Si", 0.8312, 0.1645, 0.603], ["C", 0.1675, 0.6656, 0.5886], ["C", 0.333, 0.9972, 0.5895], ["C", 0.1664, 0.1651, 0.588], ["C", 0.3352, 0.4997, 0.5909], ["C", 0.499, 0.8311, 0.5887], ["C", 0.501, 0.3322, 0.5885], ["C", 0.6671, 0.6659, 0.5889], ["C", 0.8318, 0.9986, 0.5893], ["C", 0.6653, 0.1649, 0.5896], ["C", 0.8361, 0.4995, 0.5884], ["C", 0.9999, 0.8323, 0.589], ["C", 0.0001, 0.3324, 0.589], ["Si", 0.167, 0.6666, 0.5474], ["Si", 0.3333, 0.999, 0.5478], ["Si", 0.1663, 0.1663, 0.5471], ["Si", 0.3342, 0.5003, 0.548], ["Si", 0.4995, 0.8328, 0.5476], ["Si", 0.5002, 0.3332, 0.5473], ["Si", 0.6665, 0.6666, 0.5475], ["Si", 0.8327, 0.9997, 0.5477], ["Si", 0.666, 0.166, 0.5477], ["Si", 0.8342, 0.4999, 0.5472], ["Si", 0.9999, 0.8331, 0.5474], ["Si", 0.9998, 0.3331, 0.5475], ["C", 0.1667, 0.5, 0.5336], ["C", 0.3333, 0.8333, 0.5336], ["C", 0.1667, 1.0, 0.5336], ["C", 0.3333, 0.3333, 0.5336], ["C", 0.5, 0.6667, 0.5336], ["C", 0.5, 0.1667, 0.5336], ["C", 0.6667, 0.5, 0.5336], ["C", 0.8333, 0.8333, 0.5336], ["C", 0.6667, 1.0, 0.5336], ["C", 0.8333, 0.3333, 0.5336], ["C", 0.0, 0.6667, 0.5336], ["C", 0.0, 0.1667, 0.5336], ["Si", 0.1667, 0.5, 0.4919], ["Si", 0.3333, 0.8333, 0.4919], ["Si", 0.1667, 1.0, 0.4919], ["Si", 0.3333, 0.3333, 0.4919], ["Si", 0.5, 0.6667, 0.4919], ["Si", 0.5, 0.1667, 0.4919], ["Si", 0.6667, 0.5, 0.4919], ["Si", 0.8333, 0.8333, 0.4919], ["Si", 0.6667, 1.0, 0.4919], ["Si", 0.8333, 0.3333, 0.4919], ["Si", 0.0, 0.6667, 0.4919], ["Si", 0.0, 0.1667, 0.4919], ["C", 0.1667, 0.6667, 0.4781], ["C", 0.3333, 0.0, 0.4781], ["C", 0.1667, 0.1667, 0.4781], ["C", 0.3333, 0.5, 0.4781], ["C", 0.5, 0.8333, 0.4781], ["C", 0.5, 0.3333, 0.4781], ["C", 0.6667, 0.6667, 0.4781], ["C", 0.8333, 0.0, 0.4781], ["C", 0.6667, 0.1667, 0.4781], ["C", 0.8333, 0.5, 0.4781], ["C", 0.0, 0.8333, 0.4781], ["C", 0.0, 0.3333, 0.4781], ["Si", 0.1667, 0.6667, 0.4366], ["Si", 0.3333, 0.0, 0.4366], ["Si", 0.1667, 0.1667, 0.4366], ["Si", 0.3333, 0.5, 0.4366], ["Si", 0.5, 0.8333, 0.4366], ["Si", 0.5, 0.3333, 0.4366], ["Si", 0.6667, 0.6667, 0.4366], ["Si", 0.8333, 0.0, 0.4366], ["Si", 0.6667, 0.1667, 0.4366], ["Si", 0.8333, 0.5, 0.4366], ["Si", 0.0, 0.8333, 0.4366], ["Si", 0.0, 0.3333, 0.4366], ["C", 1.0, 0.5, 0.4228], ["C", 0.1667, 0.8333, 0.4228], ["C", 0.0, 0.0, 0.4228], ["C", 0.1667, 0.3333, 0.4228], ["C", 0.3333, 0.6667, 0.4228], ["C", 0.3333, 0.1667, 0.4228], ["C", 0.5, 0.5, 0.4228], ["C", 0.6667, 0.8333, 0.4228], ["C", 0.5, 1.0, 0.4228], ["C", 0.6667, 0.3333, 0.4228], ["C", 0.8333, 0.6667, 0.4228], ["C", 0.8333, 0.1667, 0.4228], ["Si", 1.0, 0.5, 0.3812], ["Si", 0.1667, 0.8333, 0.3812], ["Si", 0.0, 0.0, 0.3812], ["Si", 0.1667, 0.3333, 0.3812], ["Si", 0.3333, 0.6667, 0.3812], ["Si", 0.3333, 0.1667, 0.3812], ["Si", 0.5, 0.5, 0.3812], ["Si", 0.6667, 0.8333, 0.3812], ["Si", 0.5, 1.0, 0.3812], ["Si", 0.6667, 0.3333, 0.3812], ["Si", 0.8333, 0.6667, 0.3812], ["Si", 0.8333, 0.1667, 0.3812], ["C", 0.1667, 0.6667, 0.3673], ["C", 0.3333, 0.0, 0.3673], ["C", 0.1667, 0.1667, 0.3673], ["C", 0.3333, 0.5, 0.3673], ["C", 0.5, 0.8333, 0.3673], ["C", 0.5, 0.3333, 0.3673], ["C", 0.6667, 0.6667, 0.3673], ["C", 0.8333, 0.0, 0.3673], ["C", 0.6667, 0.1667, 0.3673], ["C", 0.8333, 0.5, 0.3673], ["C", 0.0, 0.8333, 0.3673], ["C", 0.0, 0.3333, 0.3673], ["H", 0.1667, 0.6667, 0.3438], ["H", 0.3333, 0.0, 0.3438], ["H", 0.1667, 0.1667, 0.3438], ["H", 0.3333, 0.5, 0.3438], ["H", 0.5, 0.8333, 0.3438], ["H", 0.5, 0.3333, 0.3438], ["H", 0.6667, 0.6667, 0.3438], ["H", 0.8333, 0.0, 0.3438], ["H", 0.6667, 0.1667, 0.3438], ["H", 0.8333, 0.5, 0.3438], ["H", 0.0, 0.8333, 0.3438], ["H", 0.0, 0.3333, 0.3438], ["Si", 0.0001, 0.5067, 0.9996], ["Si", 0.1699, 0.8383, 0.0009], ["Si", 0.9976, 0.005, 0.9994], ["Si", 0.1692, 0.3343, 0.0012], ["Si", 0.3345, 0.6685, 0.9999], ["Si", 0.3347, 0.1637, 0.9987], ["Si", 0.5008, 0.5015, 0.0012], ["Si", 0.6662, 0.8348, 0.0014], ["Si", 0.4989, 0.9966, 0.0001], ["Si", 0.666, 0.3375, 0.9998], ["Si", 0.8304, 0.667, 0.0017], ["Si", 0.8343, 0.1746, 0.9984], ["C", 0.1675, 0.6697, 0.0134], ["C", 0.3352, 0.0008, 0.0144], ["C", 0.168, 0.1661, 0.0133], ["C", 0.3353, 0.5023, 0.0141], ["C", 0.4995, 0.8331, 0.0146], ["C", 0.4987, 0.3334, 0.0134], ["C", 0.6665, 0.6679, 0.0148], ["C", 0.8329, 0.0058, 0.0134], ["C", 0.6653, 0.1693, 0.0123], ["C", 0.8327, 0.5013, 0.0143], ["C", 0.9989, 0.8358, 0.0127], ["C", 0.0018, 0.3385, 0.013], ["Si", 0.1669, 0.667, 0.0552], ["Si", 0.3338, 0.0001, 0.0555], ["Si", 0.1671, 0.1661, 0.055], ["Si", 0.3341, 0.5006, 0.0556], ["Si", 0.4994, 0.833, 0.0557], ["Si", 0.4994, 0.3327, 0.0552], ["Si", 0.6664, 0.6666, 0.0559], ["Si", 0.8334, 0.0018, 0.0551], ["Si", 0.6662, 0.1671, 0.0548], ["Si", 0.8331, 0.4998, 0.0556], ["Si", 0.9996, 0.8338, 0.0551], ["Si", 0.9999, 0.3341, 0.055], ["C", 0.1667, 0.5, 0.0691], ["C", 0.3333, 0.8333, 0.0691], ["C", 0.1667, 1.0, 0.0691], ["C", 0.3333, 0.3333, 0.0691], ["C", 0.5, 0.6667, 0.0691], ["C", 0.5, 0.1667, 0.0691], ["C", 0.6667, 0.5, 0.0691], ["C", 0.8333, 0.8333, 0.0691], ["C", 0.6667, 1.0, 0.0691], ["C", 0.8333, 0.3333, 0.0691], ["C", 0.0, 0.6667, 0.0691], ["C", 0.0, 0.1667, 0.0691], ["Si", 0.1667, 0.5, 0.1107], ["Si", 0.3333, 0.8333, 0.1107], ["Si", 0.1667, 1.0, 0.1107], ["Si", 0.3333, 0.3333, 0.1107], ["Si", 0.5, 0.6667, 0.1107], ["Si", 0.5, 0.1667, 0.1107], ["Si", 0.6667, 0.5, 0.1107], ["Si", 0.8333, 0.8333, 0.1107], ["Si", 0.6667, 1.0, 0.1107], ["Si", 0.8333, 0.3333, 0.1107], ["Si", 0.0, 0.6667, 0.1107], ["Si", 0.0, 0.1667, 0.1107], ["C", 0.1667, 0.6667, 0.1246], ["C", 0.3333, 0.0, 0.1246], ["C", 0.1667, 0.1667, 0.1246], ["C", 0.3333, 0.5, 0.1246], ["C", 0.5, 0.8333, 0.1246], ["C", 0.5, 0.3333, 0.1246], ["C", 0.6667, 0.6667, 0.1246], ["C", 0.8333, 0.0, 0.1246], ["C", 0.6667, 0.1667, 0.1246], ["C", 0.8333, 0.5, 0.1246], ["C", 0.0, 0.8333, 0.1246], ["C", 0.0, 0.3333, 0.1246], ["Si", 0.1667, 0.6667, 0.1661], ["Si", 0.3333, 0.0, 0.1661], ["Si", 0.1667, 0.1667, 0.1661], ["Si", 0.3333, 0.5, 0.1661], ["Si", 0.5, 0.8333, 0.1661], ["Si", 0.5, 0.3333, 0.1661], ["Si", 0.6667, 0.6667, 0.1661], ["Si", 0.8333, 0.0, 0.1661], ["Si", 0.6667, 0.1667, 0.1661], ["Si", 0.8333, 0.5, 0.1661], ["Si", 0.0, 0.8333, 0.1661], ["Si", 0.0, 0.3333, 0.1661], ["C", 1.0, 0.5, 0.1798], ["C", 0.1667, 0.8333, 0.1798], ["C", 0.0, 0.0, 0.1798], ["C", 0.1667, 0.3333, 0.1798], ["C", 0.3333, 0.6667, 0.1798], ["C", 0.3333, 0.1667, 0.1798], ["C", 0.5, 0.5, 0.1798], ["C", 0.6667, 0.8333, 0.1798], ["C", 0.5, 1.0, 0.1798], ["C", 0.6667, 0.3333, 0.1798], ["C", 0.8333, 0.6667, 0.1798], ["C", 0.8333, 0.1667, 0.1798], ["Si", 1.0, 0.5, 0.2215], ["Si", 0.1667, 0.8333, 0.2215], ["Si", 0.0, 0.0, 0.2215], ["Si", 0.1667, 0.3333, 0.2215], ["Si", 0.3333, 0.6667, 0.2215], ["Si", 0.3333, 0.1667, 0.2215], ["Si", 0.5, 0.5, 0.2215], ["Si", 0.6667, 0.8333, 0.2215], ["Si", 0.5, 1.0, 0.2215], ["Si", 0.6667, 0.3333, 0.2215], ["Si", 0.8333, 0.6667, 0.2215], ["Si", 0.8333, 0.1667, 0.2215], ["C", 0.1667, 0.6667, 0.2354], ["C", 0.3333, 0.0, 0.2354], ["C", 0.1667, 0.1667, 0.2354], ["C", 0.3333, 0.5, 0.2354], ["C", 0.5, 0.8333, 0.2354], ["C", 0.5, 0.3333, 0.2354], ["C", 0.6667, 0.6667, 0.2354], ["C", 0.8333, 0.0, 0.2354], ["C", 0.6667, 0.1667, 0.2354], ["C", 0.8333, 0.5, 0.2354], ["C", 0.0, 0.8333, 0.2354], ["C", 0.0, 0.3333, 0.2354], ["H", 0.1667, 0.6667, 0.2589], ["H", 0.3333, 0.0, 0.2589], ["H", 0.1667, 0.1667, 0.2589], ["H", 0.3333, 0.5, 0.2589], ["H", 0.5, 0.8333, 0.2589], ["H", 0.5, 0.3333, 0.2589], ["H", 0.6667, 0.6667, 0.2589], ["H", 0.8333, 0.0, 0.2589], ["H", 0.6667, 0.1667, 0.2589], ["H", 0.8333, 0.5, 0.2589], ["H", 0.0, 0.8333, 0.2589], ["H", 0.0, 0.3333, 0.2589], ["O", 0.1826, 0.3386, 0.9657], ["O", 0.1412, 0.0471, 0.8589], ["O", 0.6782, 0.3567, 0.6381], ["O", 0.1512, 0.8096, 0.6385], ["Zr", 0.8939, 0.3581, 0.9312], ["O", 0.5307, 0.4952, 0.6397], ["O", 0.4368, 0.5328, 0.7963], ["O", 0.1516, 0.5277, 0.8081], ["Zr", 0.3569, 0.0062, 0.9337], ["Zr", 0.1501, 0.6924, 0.6726], ["Zr", 0.511, 0.4202, 0.8224], ["O", 0.3603, 0.4268, 0.9054], ["O", 0.5145, 0.7916, 0.7649], ["Si", 0.3264, 0.9267, 0.8253], ["Zr", 0.2973, 0.6709, 0.7777], ["O", 0.3211, 0.2711, 0.784], ["O", 0.8053, 0.8898, 0.7694], ["O", 0.4823, 0.4568, 0.7414], ["Zr", 0.2614, 0.2141, 0.8848], ["O", 0.0874, 0.4213, 0.9161], ["O", 0.1574, 0.3187, 0.6385], ["O", 0.6611, 0.8269, 0.9662], ["O", 0.8638, 0.9714, 0.8354], ["O", 0.9564, 0.4856, 0.8489], ["Si", 0.7692, 0.4238, 0.772], ["O", 0.91, 0.7088, 0.8605], ["O", 0.5302, 0.0135, 0.9112], ["O", 0.5182, 0.5038, 0.9641], ["O", 0.958, 0.8606, 0.9183], ["O", 0.4925, 0.9777, 0.9641], ["O", 0.1045, 0.1485, 0.9144], ["O", 0.7202, 0.1008, 0.8555], ["Zr", 0.4343, 0.5769, 0.873], ["O", 0.0172, 0.5032, 0.6395], ["O", 0.0002, 0.8466, 0.743], ["O", 0.5748, 0.1177, 0.7041], ["O", 0.8367, 0.1767, 0.6389], ["O", 0.3335, 0.6605, 0.9639], ["O", 0.3967, 0.1548, 0.9012], ["Zr", 0.0656, 0.3134, 0.7257], ["O", 0.0711, 0.214, 0.6903], ["O", 0.8663, 0.2704, 0.7118], ["Si", 0.3722, 0.4295, 0.7675], ["Si", 0.2647, 0.0977, 0.7808], ["O", 0.1728, 0.968, 0.688], ["O", 0.1994, 0.8202, 0.9084], ["O", 0.9532, 0.2493, 0.824], ["Zr", 0.4981, 0.82, 0.6654], ["O", 0.5015, 0.9812, 0.6395], ["O", 0.6882, 0.285, 0.7505], ["O", 0.1555, 0.817, 0.8348], ["Zr", 0.2719, 0.4897, 0.9366], ["O", 0.9908, 0.5247, 0.9632], ["O", 0.2768, 0.6277, 0.8679], ["Si", 0.7058, 0.1794, 0.727], ["O", 0.9891, 0.0111, 0.9639], ["O", 0.6505, 0.8251, 0.6388], ["O", 0.3608, 0.2467, 0.6947], ["Zr", 0.996, 0.8941, 0.8367], ["O", 0.3282, 0.6773, 0.6403], ["Si", 0.8105, 0.0871, 0.8284], ["Zr", 0.1214, 0.6734, 0.8693], ["O", 0.369, 0.8317, 0.8057], ["O", 0.1542, 0.7072, 0.7559], ["O", 0.9557, 0.5719, 0.9043], ["O", 0.4767, 0.6471, 0.6902], ["O", 0.6527, 0.4351, 0.7929], ["O", 0.8772, 0.3981, 0.7928], ["Zr", 0.0163, 0.7289, 0.9342], ["O", 0.3456, 0.1458, 0.9633], ["O", 0.3429, 0.0694, 0.8084], ["O", 0.817, 0.0061, 0.9185], ["O", 0.8115, 0.6489, 0.9643], ["O", 0.3283, 0.1681, 0.6371], ["Zr", 0.3603, 0.0558, 0.7074], ["O", 0.6783, 0.5282, 0.9148], ["O", 0.8652, 0.5717, 0.7541], ["O", 0.7077, 0.0452, 0.7434], ["Si", 0.6734, 0.9302, 0.7698], ["O", 0.0333, 0.1252, 0.7468], ["Zr", 0.9995, 0.3262, 0.6621], ["O", 0.6733, 0.3684, 0.9627], ["Si", 0.6835, 0.5016, 0.651], ["O", 0.2398, 0.4503, 0.7545], ["O", 0.821, 0.6458, 0.6378], ["O", 0.3391, 0.3651, 0.8515], ["Si", 0.6608, 0.5078, 0.9493], ["O", 0.1762, 0.8479, 0.9645], ["Si", 0.0125, 0.6998, 0.7392], ["Zr", 0.6111, 0.896, 0.9306], ["O", 0.0052, 0.0034, 0.6379], ["O", 0.7026, 0.0241, 0.8001], ["Si", 0.9735, 0.9644, 0.7596], ["O", 0.8364, 0.2017, 0.9626], ["O", 0.6053, 0.3312, 0.8529], ["O", 0.1207, 0.4803, 0.6945], ["O", 0.5091, 0.7149, 0.9076], ["Si", 0.9653, 0.0107, 0.9285], ["Zr", 0.7645, 0.5073, 0.8755], ["Zr", 0.4858, 0.4727, 0.698], ["O", 0.7475, 0.3164, 0.8999], ["Si", 0.9888, 0.4163, 0.8187], ["O", 0.0861, 0.9972, 0.7897], ["Zr", 0.1678, 0.1202, 0.6649], ["Zr", 0.583, 0.1456, 0.8746], ["O", 0.4134, 0.9818, 0.8552], ["O", 0.6757, 0.5027, 0.6862], ["O", 0.6109, 0.5823, 0.8523], ["O", 0.3065, 0.0585, 0.7499], ["O", 0.3388, 0.8406, 0.6911], ["O", 0.017, 0.6721, 0.7047]]}, "definitions": "The barrier for holes is the channel's valence edge less the insulator's, and that for electrons is the insulator's conduction edge less the channel's. By our own rule, the glass's valence edge passes over one filled level for every 20 anions, which in oxides usually puts it 0.2 to 0.7 eV under the highest, and with nitrogen can put it further. Its conduction edge passes over up to as many empty levels that are spread over fewer than ten atoms.", "run_times": ["r²SCAN and HSE06 on the channel's crystal (8 atoms): 8 s on 16 vCPUs (Intel Xeon).", "melt, quench and vibrations of the glass with PET-MAD, 6 runs (105 atoms): 1,181 to 1,304 s each on 4 vCPUs (Intel Xeon).", "r²SCAN relaxation of the glass in the DFT code, 6 runs (105 atoms): 92 to 478 s each on 16 vCPUs (AMD EPYC, Intel Xeon).", "levels of the glass in the DFT code, once with HSE06 and twice with dielectric-dependent PBE0, 6 runs (105 atoms): 206 to 408 s each on 16 vCPUs (AMD EPYC, Intel Xeon).", "melt and quench of the insulator on the channel with PET-MAD, 10 runs (279 atoms): 1,068 to 6,969 s each on 16 vCPUs (AMD EPYC).", "r²SCAN relaxation of the stack in the DFT code, 10 runs (375 atoms): 215 to 533 s each on 16 vCPUs (AMD EPYC, Intel Xeon)."]}